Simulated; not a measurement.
{"formula": "BeGeP2", "space_group": "I-42d", "property": "effective masses", "method": {"name": "r²SCAN without spin–orbit coupling or phonons, as the bare bands' conductivity masses, averaged over each edge's carriers at 300 K", "program": "The DFT code and BoltzTraP2 26.3.1", "known_error": "In our tests against HSE06 with spin–orbit coupling, r²SCAN's mean masses were 8% off for the electrons of 12 semiconductors and 13% off for the holes of nine, which were mostly too light."}, "notes": ["A carrier's mass is the harmonic mean over directions.", "The distance to the next band is the least at one k-point, among the states within 0.1 eV of the edge.", "Spin–orbit coupling splits a degenerate valence top, and can make the holes' density-of-states mass lighter.", "Coordinates of k are in the reciprocal axes of the conventional cell.", "The remaining notes are on the crystal's structure and ground state.", "The gap in r²SCAN is typically 20 to 30% too narrow, by our tests."], "values": {"electron_mass_mₑ": 0.41, "electron_masses_by_direction_mₑ": {"in the ab plane": 0.34, "along c": 0.65}, "electron_density_of_states_mass_mₑ": 0.61, "effective_density_of_conduction_states_at_300_K_per_cm3": 1.2e+19, "conduction_bottom_at": "near k = (0, 0, 0.9)", "distance_to_the_next_conduction_band_eV": 0.0, "hole_mass_mₑ": 0.37, "hole_masses_by_direction_mₑ": {"in the ab plane": 0.36, "along c": 0.39}, "hole_density_of_states_mass_mₑ": 1.0, "effective_density_of_valence_states_at_300_K_per_cm3": 2.6e+19, "valence_top_at": "Γ", "distance_to_the_next_valence_band_eV": 0.0}, "structure": {"cell": {"a": 5.185, "c": 10.398}, "sites": [["Be", "4a", 0, 0, 0], ["Ge", "4b", 0, 0, 0.5], ["P", "8d", 0.2245, 0.25, 0.125]], "relaxed_in": "r²SCAN", "starting_structure": "a calculated one from the Materials Project"}, "ground_state": {"method": "r²SCAN", "program": "dft", "energy_above_hull_meV_per_atom": 0, "magnetic_order": "none"}, "notes_on_the_results": {"notes": ["Two bands meet at the valence top."]}, "run_times": {"this_property": ["r²SCAN single point with band energies, 3 runs (8 atoms, 75 k-points): from 3 s (bands at 48 k-points) to 22 s (bands at 167 k-points) on 4 vCPUs, summing to 30 s.", "r²SCAN single point with band energies, 4 runs (8 atoms, 75 k-points): from 5 s (bands at 252 k-points) to 13 s (bands at 320 k-points) on 16 vCPUs (AMD EPYC), summing to 43 s.", "BoltzTraP2, band interpolation and Boltzmann transport (8 atoms, 7 bands, 676 irreducible k-points): 30 s on 4 vCPUs (AMD EPYC).", "Together these used 15 vCPU-minutes."]}}